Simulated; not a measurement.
{"formula": "Ba2Mg7F18", "space_group": "P-1", "property": "spin–orbit splittings at the band edges", "method": {"name": "r²SCAN with spin–orbit coupling", "program": "dft", "known_error": "In our tests on 11 semiconductors with no atom heavier than tellurium, r²SCAN's split-off energies were typically 5% under the measured ones (in Carrier and Wei, arXiv:cond-mat/0403409), while its gaps are usually too narrow, and its spin splittings have had only one test against measurement (Sakano et al., arXiv:1205.3005)."}, "notes": ["The bands, and so the gap, were made self-consistent with spin–orbit coupling, with no atom moved.", "The crystal has an inversion, which with time reversal keeps every level twofold, so no band's spins are split.", "The remaining notes are on the crystal's structure and ground state.", "The gap of a halide in r²SCAN is typically 25 to 35% too narrow, by our tests."], "structure": {"cell": {"a": 6.917, "b": 7.177, "c": 7.421, "alpha": 94.48, "beta": 92.65, "gamma": 116.19}, "sites": [["Ba", "2i", 0.3138, 0.6893, 0.1326], ["Mg", "1a", 0, 0, 0], ["Mg", "2i", 0.18, 0.3828, 0.695], ["Mg", "2i", 0.1912, 0.8754, 0.6802], ["Mg", "2i", 0.389, 0.2704, 0.3789], ["F", "2i", 0.0789, 0.2781, 0.9233], ["F", "2i", 0.0955, 0.1312, 0.257], ["F", "2i", 0.1045, 0.6065, 0.7783], ["F", "2i", 0.103, 0.7714, 0.4291], ["F", "2i", 0.2796, 0.0097, 0.9405], ["F", "2i", 0.2901, 0.1734, 0.6183], ["F", "2i", 0.3232, 0.5118, 0.4775], ["F", "2i", 0.4777, 0.5595, 0.8184], ["F", "2i", 0.4933, 0.9213, 0.6805]], "relaxed_in": "r²SCAN", "starting_structure": "a calculated one from the Open Quantum Materials Database"}, "values": {"r²SCAN_gap_without_the_coupling_eV": 8.3, "r²SCAN_gap_with_the_coupling_eV": 8.29, "valence_top_at": "Γ", "conduction_bottom_at": "Γ", "valence_spin_splitting_meV": 0, "valence_spin_splitting_coefficient_α_eV_Å": 0, "conduction_spin_splitting_meV": 0, "conduction_spin_splitting_coefficient_α_eV_Å": 0}, "ground_state": {"method": "r²SCAN", "program": "dft", "energy_above_hull_meV_per_atom": 0, "magnetic_order": "none"}, "notes_on_the_results": {"notes": ["Without the coupling, neither edge is a threefold level that lies clear of the other bands, so no split-off energy is given."]}, "run_times": {"this_property": ["r²SCAN+SOC single point with band energies (27 atoms, 36 k-points, with a search for the band edges over many further k-points): 36 s on 16 vCPUs (AMD EPYC)."]}}